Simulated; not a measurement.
{"formula": "Pb3SnTe4", "space_group": "Pmn2_1", "property": "spontaneous polarisation and its reversal", "method": {"name": "r²SCAN+rVV10, by the Berry phase along a path from a relaxed non-polar structure, at 0 K", "program": "The DFT code, with our own scripts for that structure, the path, the branch and the barrier", "known_error": "In our tests on 22 ferroelectric phases, the polarisation at 0 K was typically 28% from the one measured at finite temperature and usually too high, by half or more in all five with barriers under 5 meV per atom. At worst it was 6.6 times the measured one in SrBi₂Ta₂O₉ and 3.5 times in Sn₂P₂S₆, or 1.9 and 2.3 times other published values, which we took up only after seeing those misses. No measurement tests the barrier or the field."}, "notes": ["The polarisation is the change from the reference, a non-polar structure halfway to the reversed crystal, on the one branch that the Berry phase follows over 5 points of a path from there to the crystal, which are interpolated and not relaxed. It is the charge that this route carries, and one that moves other atoms, or turns whole molecules, can give another size or the opposite sign.", "The reference was relaxed with its symmetry held, and is given with its own axes, origin and order of sites.", "The shifts of the crystal's sites run from the reference to the crystal, and are measured from the mean of the Te atoms.", "The reference is the top of the path. Another route could be easier.", "The ideal field comes from the path's steepest slope of the energy against the polarisation, with the whole crystal turning over at once. Real crystals switch at far lower fields, by moving the walls between domains, if they don't break down first.", "References were sought only in the crystal's primitive cell. An antipolar order that needs a larger cell wasn't tried, and could lie far lower, even below the crystal.", "Where a cation has a lone pair, as Pb, Bi and Sn can, r²SCAN can greatly overstate the polar distortion, as it did in PbTiO₃ and Sn₂P₂S₆.", "Spin–orbit coupling, which the path leaves out, may narrow the gap along it, and if it closes the gap the polarisation doesn't hold.", "The remaining notes are on the crystal's structure and ground state.", "The ground state's two gaps alone don't show whether spin–orbit coupling has inverted the bands.", "Without spin–orbit coupling, the gap in r²SCAN+rVV10 of a compound of Pb, Bi or Po can be far wider than the real one, as it is in PbTe and Bi₂Te₃.", "With spin–orbit coupling a gap in r²SCAN+rVV10 is usually too narrow, unless the bands are inverted, so it needn't be nearer the real one than the gap without."], "caution": "Some of these results are doubtful; see the notes after them.", "values": {"spontaneous_polarisation_μC_per_cm2": 11.7, "switching_barrier_upper_bound_meV_per_atom": 1.1, "polar_well_depth_upper_bound_meV_per_atom": 1.1, "ideal_switching_field_upper_bound_MV_per_cm": 0.6, "its_components_along_the_axes_μC_per_cm2": {"c": 11.8}, "quanta_between_branches_μC_per_cm2": {"c": 16.4}, "shifts_along_the_polarisation_Å": {"Pb1": 0.07, "Pb2": 0.08, "Sn": 0.16, "Te1": 0.03, "Te2": -0.07, "Te3": 0.02}, "reference_band_gap_eV": 0.77, "reference_energy_above_the_crystal_meV_per_atom": 1.1, "reference_structure": {"space_group": "Pmmn", "origin_choice": 2, "cell": {"a": 6.493, "b": 8.937, "c": 10.92}, "sites": [["Pb", "2a", 0.25, 0.25, 0.1793], ["Pb", "4e", 0.25, 0.0223, 0.6619], ["Sn", "2b", 0.25, 0.75, 0.1571], ["Te", "2a", 0.25, 0.25, 0.8774], ["Te", "2b", 0.25, 0.75, 0.8242], ["Te", "4e", 0.25, 0.5235, 0.3535]]}}, "structure": {"cell": {"a": 8.939, "b": 10.896, "c": 6.515}, "sites": [["Pb", "2a", 0, 0.1804, 0], ["Pb", "4b", 0.2262, 0.6602, 0.0023], ["Sn", "2a", 0, 0.8448, 0.514], ["Te", "2a", 0, 0.1789, 0.4941], ["Te", "2a", 0, 0.8781, 0.9784], ["Te", "4b", 0.2256, 0.6465, 0.493]], "relaxed_in": "r²SCAN+rVV10", "starting_structure": "a calculated one from the Alexandria database"}, "ground_state": {"method": "r²SCAN+rVV10", "program": "dft", "energy_above_hull_meV_per_atom": 155, "magnetic_order": "none"}, "notes_on_the_results": {"notes": ["The path has a gap at every point that was calculated.", "The search went on to far references, which take a large shear, or a shift of over 1.2 Å for some atom or 0.56 Å as a root mean square, but any that DFT was given couldn't be relaxed, or changed too far as it relaxed.", "Of three far references that were found, DFT was given only the nearest two.", "The remaining notes are on the crystal's structure and ground state.", "Another structure of this formula, one from the Materials Project in space group P4/mmm, lies 151 meV per atom below the crystal."]}, "run_times": {"this_property": ["r²SCAN+rVV10 relaxation, 7 runs (16 atoms): from 17 s (72 k-points, 4 steps) to 93 s (32 k-points, 30 steps) on 16 vCPUs (AMD EPYC), summing to 4.0 min.", "r²SCAN+rVV10 single point with band energies, 4 runs (16 atoms, 54 k-points): from 16 s (bands at 29 k-points) to 25 s (bands at 74 k-points) on 16 vCPUs (AMD EPYC), summing to 74 s.", "r²SCAN+rVV10 single point with Berry-phase polarisation, 5 runs (16 atoms, 60 k-points): 72 s to 1.8 min each on 16 vCPUs (AMD EPYC), summing to 7.9 min.", "The learned potential PET-OMat, screening of polarisation-switching paths (16 atoms, 3 paths): 37 s on 4 vCPUs (AMD EPYC).", "r²SCAN+rVV10 relaxation, unconverged (16 atoms, 36 k-points, 30 steps): 71 s on 16 vCPUs (AMD EPYC).", "r²SCAN+rVV10 single point (16 atoms, 192 k-points): 24 s on 16 vCPUs (AMD EPYC).", "Together these used 4.0 vCPU-hours."]}}